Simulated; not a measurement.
{"reaction": "[Ti(H₂O)₆]³⁺ + F⁻ ⇌ [TiF(H₂O)₅]²⁺ + H₂O", "what": "Binding of F⁻, to give Ti(III) with 1 × fluoride, at a net charge of +2", "ligand": {"name": "fluoride", "as_a_neutral_molecule": "HF", "SMILES_without_its_movable_protons,_and_with_its_donors_numbered": "[F-:1]"}, "about": "An equilibrium in water at 25 °C and infinite dilution, of the sort that decides what wet etches, cleans and polishes dissolve and keep in solution. A complex here has one central atom, and is given in its lowest form found, with whatever number of bound waters that has. Ions and ligands are crossed to fill series, so many of these species would really precipitate, polymerise or react further, or form too slowly to be seen, and none of that is considered.", "series": ["Binding of F⁻, to give M(III) with 1 × fluoride, at a net charge of +2", "Binding of L, with a charge of −1, to give Ti(III) with 1 × L, at a net charge of +2", "Binding of F⁻, to give Ti(III) with n × fluoride, at a net charge of +3 − n"], "method": {"solvent": "There are two models of the water, both inside a continuum. The fuller one gives each solute 12 explicit outer waters, beyond any that are bound to its centre. The other has no outer waters. The continuum has no hydrogen bonds, and hydrates small or highly charged ions too weakly, so without outer waters a reaction that neutralises charge is often too favourable by many powers of ten.", "structures": "The learned potential OrbMol-v2, with a cheap continuum and corrections from DFT, searched the number of bound waters, the donors, the protons' places, the shape and the conformation. The lowest forms were then relaxed in B3LYP-D4 by PySCF, in C-PCM water with SMD's radii, with def2-SVP on H to F, def2-TZVP on heavier atoms (less the main groups' f functions), and diffuse functions on N, chalcogens and halogens. They were ranked by their free energy in ωB97M-V, the main method, less 8 kJ/mol for each bound water, which is our estimate of its gain from outer waters. The lowest was given outer waters, as were any close second and any likely form with one or two more bound waters, which may last only among outer ones. The lowest of those was then taken, by that method and the potential's vibrations, or by DFT's own where those were in doubt. It's used in every method. The model with no outer waters uses the form from which that cluster was begun, which needn't be its own lowest. Except under its clusters, a species is described below as it is with no outer waters.", "outer_waters": "The learned potential searched about 250 arrangements of the outer waters on that form, and B3LYP-D4 relaxed the whole of the likeliest cluster in which the solute keeps its protons and ligands. Its vibrations are from one-sided differences of DFT's forces, less the potential's estimate of their anharmonic error. A solute X has the chemical potential of X(H₂O)₁₂, less that of (H₂O)₁₂ at a twelfth of the liquid's concentration. One minimum so stands for the liquid's many arrangements. Bound waters may come off as it relaxes, which leaves more than 12 outer ones, and those further ones are subtracted at water's own chemical potential. The solute's conformation isn't searched again among the waters, so it may keep an inner hydrogen bond that they would really open. A free ligand, or an ion with only water's ligands, usually has the mean of two or three independent searches. Any CCSD(T) value with outer waters is ωB97M-V's, plus what CCSD(T) changes in the reaction without them, in which each proton is for this counted as H₃O⁺ less H₂O. There is none if a species has another form among the waters.", "free_energies": "All methods share the terms for nuclear motion: a rigid rotor with B3LYP-D4's unscaled harmonic vibrations, from differences of its forces, with Grimme's free-rotor entropy for modes under about 100 cm⁻¹. Small imaginary wavenumbers, which waters' nearly free turns often give, count as real. The terms include the spin's multiplicity and the symmetry number, which for a complex and its clusters is that of its donors on the nearest ideal polyhedron, halved if it's chiral and its ligand isn't. A linear complex has the whole molecule's, if that is larger. Other forms, conformers and orbital degeneracy aren't counted. Solutes are at 1 mol/L, and water is the pure liquid.", "stand_ins": "So it searched again, with a closed-shell element standing in for the centre, for the outer waters of [Ti(H₂O)₆]³⁺, and for the outer waters of [TiF(H₂O)₅]²⁺. DFT relaxed both results with the real element, and the second was taken if it was clearly lower or a new form.", "energies": "Final energies are single points by PySCF, in the def2-TZVPD basis with density fitting, in SMD's continuum of water at 25 °C, with SMD18's radii for Br and I and at least 2 Å for each metal. Elements past Kr have def2's scalar-relativistic core potentials, and there is no other relativity, no spin–orbit coupling and no counterpoise correction. The second continuum is C-PCM, with 1.2 times the van der Waals radii (1.32 Å for H, and at least 2.4 Å for metals) and no surface tensions. The values in a vacuum are on the same structures. There most ions with two or more negative charges don't bind their last electrons, which only the basis holds in. Open shells are unrestricted. Several fillings of the centre's open shell were tried where its levels lie close.", "water": "With outer waters, a water molecule's chemical potential is the step from (H₂O)₁₂ to (H₂O)₁₃, by the means of about 16 searches of each. Without them, it's that of one molecule in the continuum, at 55.34 mol/L.", "properties": "Charges, spins and Wiberg's bond orders are of ωB97M-V's orbitals in SMD, in intrinsic atomic orbitals that are built on the free atoms' Hartree–Fock orbitals. The frontier levels are that calculation's too, where the lowest empty one is often a diffuse state, and the dipole is about the centre of mass.", "tests": "Of 464 species that were searched again with twice the starts, 13 came out over 14 kJ/mol lower with outer waters, which is 2.5 powers of ten in a constant, and 13 as much higher. The largest fall was 25 kJ/mol. Of 925 searches of outer waters on ions that had several, 1 ended over 25 kJ/mol above their middle one, or the lower of two. Such a stray is left out, but wouldn't be noticed in a complex with a ligand, which nearly always has only one. In 189 reactions with no outer waters, ωB97M-V/def2-QZVPPD was 2.9 kJ/mol from the main method on average (4.2% of their free energies' mean size). In 189 reactions with no outer waters, ωB97M-V by Psi4 was 0.9 kJ/mol from the main method on average (1.3% of their free energies' mean size).", "runs": "The runs below include those on rival forms, whose warnings needn't apply to the forms that are used."}, "results": [{"model": "with 12 outer waters", "equation": "[Ti(H₂O)₆]³⁺ + F⁻ ⇌ [TiF(H₂O)₅]²⁺ + H₂O", "known_error": "Against 553 binding constants that were measured, or follow from measured constants, ωB97M-V's values with 12 outer waters were 2.5 powers of ten off on average (50% of their mean size), with a mean error of +1.8. The other methods' average misses were: PBE0-D3(BJ) 3.3, r²SCAN-D4 2.9, CCSD(T) 2.5 (on 131). Between like-charged cases that differ only in the ion or the ligand, the 2741 changes were off by 67% of their measured mean size, and 92% of the 1754 of a power of ten or more had the right sign. Within one oxidation state, the 2708 changes were off by 67% of their measured mean size, and 92% of the 1736 of a power of ten or more had the right sign. The check of ωB97M-V, whose marks were 2 powers of ten, 50% and 85%, was missed. For the 270 with a ligand that we class, like this one, as binding by one donor, the mean error was +0.3, with a standard deviation of 1.9. For the 51 with this case's charges, the mean error was +0.3, with a standard deviation of 2.1. For the 44 with this ligand, the mean error was +0.1, with a standard deviation of 1.5. Too few have this ion to give an error for those.", "scatter": "Independent searches of one solute's outer waters scatter by about 6 kJ/mol, which here is a standard deviation of about 1.4 in the value.", "log₁₀ K of binding": {"ωB97M-V": 9.5, "PBE0-D3(BJ)": 8.5, "r²SCAN-D4": 8.5}, "agreement": "The 3 methods agree in sign, and span 1.0, or 11% of ωB97M-V's value. They share the structures and the model of the water, whose errors aren't in that spread."}, {"model": "with no outer waters", "equation": "[Ti(H₂O)₆]³⁺ + F⁻ ⇌ [TiF(H₂O)₅]²⁺ + H₂O", "known_error": "Against 553 binding constants that were measured, or follow from measured constants, ωB97M-V's values with no outer waters were 9.3 powers of ten off on average (185% of their mean size), with a mean error of +9.3. The other methods' average misses were: PBE0-D3(BJ) 10.0, r²SCAN-D4 10.1, LC-ωPBE-D3(BJ) 10.4, CCSD(T) 9.1 (on 188). Between like-charged cases that differ only in the ion or the ligand, the 2741 changes were off by 121% of their measured mean size, and 93% of the 1754 of a power of ten or more had the right sign. Within one oxidation state, the 2708 changes were off by 120% of their measured mean size, and 93% of the 1736 of a power of ten or more had the right sign. The check of ωB97M-V, whose marks were 2 powers of ten, 50% and 85%, was missed. For the 270 with a ligand that we class, like this one, as binding by one donor, the mean error was +6.9, with a standard deviation of 5.1. For the 51 with this case's charges, the mean error was +10.5, with a standard deviation of 5.4. For the 44 with this ligand, the mean error was +14.4, with a standard deviation of 3.7. Too few have this ion to give an error for those.", "log₁₀ K of binding": {"ωB97M-V": 28.0, "PBE0-D3(BJ)": 28.3, "r²SCAN-D4": 29.8, "LC-ωPBE-D3(BJ)": 27.3}, "agreement": "The 4 methods agree in sign, and span 2.5, or 9% of ωB97M-V's value. They share the structures and the model of the water, whose errors aren't in that spread.", "in_another_continuum": {"ωB97M-V in C-PCM": 32.9}}], "free_energy's_parts_kJ_per_mol": {"ωB97M-V energy in a vacuum": -1391.4, "ωB97M-V SMD solvation": 1234.6, "B3LYP-D4 nuclear motion, with spin and symmetry": -2.7, "total with no outer waters": -159.6, "ωB97M-V change to the model with outer waters": 105.4, "total with 12 outer waters": -54.2}, "species": [{"species": "[Ti(H₂O)₆]³⁺", "spin": "doublet", "spins_tried": ["doublet"], "ωB97M-V_⟨S²⟩": 0.751, "coordination_number": 6, "shape": "octahedral", "bonds_to_the_centre": [{"donor": "H₂O", "B3LYP-D4_lengths_Å": [2.049, 2.05, 2.05, 2.051, 2.058, 2.061], "ωB97M-V_bond_orders": [0.42, 0.42, 0.42, 0.42, 0.42, 0.42]}], "ωB97M-V_charges_e": {"Ti": 1.53, "H₂O, on average": 0.25}, "ωB97M-V_spin_on_the_centre": 0.99, "most_positive_proton": {"on": "O", "ωB97M-V_charge_e": 0.458, "B3LYP-D4_bond_length_Å": 0.973}, "ωB97M-V_levels_eV": {"highest filled": -10.042, "lowest empty": -0.329}, "ωB97M-V_dipole_D": 1.3, "ωB97M-V_SMD_solvation_energy_kJ_per_mol": -1933.4, "B3LYP-D4_zero_point_energy_kJ_per_mol": 383.9, "symmetry_number": 24, "searched": {"relaxations by the learned potential": 396, "constitutions ranked by DFT": 10, "forms that DFT began to relax": 12}, "other_forms": [{"form": "[Ti(H₂O)₇]³⁺", "spin": "doublet", "shape": "capped trigonal prismatic", "donors": {"H₂O": 7}, "free_energy_above_it_with_no_outer_waters_kJ_per_mol": {"ωB97M-V": 19.2, "PBE0-D3(BJ)": 24.2, "r²SCAN-D4": 16.5, "LC-ωPBE-D3(BJ)": 26.6}}], "forms_compared_with_outer_waters": {"about": "Each is from its own search, and as DFT left it. Their free energies are by ωB97M-V and the learned potential's vibrations, and are unsure by about 10 kJ/mol. ", "forms": [{"form": "[Ti(H₂O)₆]³⁺", "spin": "doublet", "shape": "octahedral", "donors": {"H₂O": 6}, "free_energy_kJ_per_mol": 0}, {"form": "[Ti(H₂O)₇]³⁺", "spin": "doublet", "shape": "capped trigonal prismatic", "donors": {"H₂O": 7}, "free_energy_kJ_per_mol": 13}]}, "its_clusters_with_outer_waters": [{"hydrogen_bonds_given_to_the_outer_waters": 11, "hydrogen_bonds_taken_from_them": 0, "ωB97M-V_charge_on_them_e": 0.97, "B3LYP-D4_bonds_to_the_centre_Å": {"H₂O": [2.027, 2.053, 2.065, 2.067, 2.072, 2.082]}, "ωB97M-V_chemical_potential_less_that_with_no_outer_waters_kJ_per_mol": -77.7}, {"hydrogen_bonds_given_to_the_outer_waters": 12, "hydrogen_bonds_taken_from_them": 2, "ωB97M-V_charge_on_them_e": 0.96, "B3LYP-D4_bonds_to_the_centre_Å": {"H₂O": [2.046, 2.059, 2.069, 2.07, 2.08, 2.103]}, "ωB97M-V_chemical_potential_less_that_with_no_outer_waters_kJ_per_mol": -73.4}]}, {"species": "F⁻", "spin": "singlet", "ωB97M-V_most_negative_donor's_charge_e": -1.0, "ωB97M-V_levels_eV": {"highest filled": -10.196, "lowest empty": 3.901}, "ωB97M-V_dipole_D": 0.0, "ωB97M-V_SMD_solvation_energy_kJ_per_mol": -358.7, "B3LYP-D4_zero_point_energy_kJ_per_mol": 0.0, "symmetry_number": 1, "its_clusters_with_outer_waters": [{"hydrogen_bonds_given_to_the_outer_waters": 0, "hydrogen_bonds_taken_from_them": 5, "ωB97M-V_charge_on_them_e": -0.36, "ωB97M-V_chemical_potential_less_that_with_no_outer_waters_kJ_per_mol": -73.5}, {"hydrogen_bonds_given_to_the_outer_waters": 0, "hydrogen_bonds_taken_from_them": 4, "ωB97M-V_charge_on_them_e": -0.35, "ωB97M-V_chemical_potential_less_that_with_no_outer_waters_kJ_per_mol": -68.4}, {"hydrogen_bonds_given_to_the_outer_waters": 0, "hydrogen_bonds_taken_from_them": 4, "ωB97M-V_charge_on_them_e": -0.33, "ωB97M-V_chemical_potential_less_that_with_no_outer_waters_kJ_per_mol": -70.5}]}, {"species": "[TiF(H₂O)₅]²⁺", "spin": "doublet", "spins_tried": ["doublet"], "ωB97M-V_⟨S²⟩": 0.751, "coordination_number": 6, "shape": "octahedral", "opposite_each_other": ["F and H₂O", "H₂O and H₂O", "H₂O and H₂O"], "bonds_to_the_centre": [{"donor": "F", "B3LYP-D4_lengths_Å": [1.812], "ωB97M-V_bond_orders": [0.81]}, {"donor": "H₂O", "B3LYP-D4_lengths_Å": [2.083, 2.085, 2.1, 2.101, 2.166], "ωB97M-V_bond_orders": [0.38, 0.38, 0.36, 0.36, 0.3]}], "ωB97M-V_charges_e": {"Ti": 1.49, "F": -0.51, "H₂O, on average": 0.21}, "ωB97M-V_spin_on_the_centre": 1.0, "most_positive_proton": {"on": "O", "ωB97M-V_charge_e": 0.448, "B3LYP-D4_bond_length_Å": 0.972}, "ωB97M-V_levels_eV": {"highest filled": -9.443, "lowest empty": 0.315}, "ωB97M-V_dipole_D": 13.45, "ωB97M-V_SMD_solvation_energy_kJ_per_mol": -1026.8, "B3LYP-D4_zero_point_energy_kJ_per_mol": 326.3, "symmetry_number": 4, "searched": {"relaxations by the learned potential": 132, "constitutions ranked by DFT": 6, "forms that DFT began to relax": 6}, "other_forms": [{"form": "[TiF(H₂O)₆]²⁺", "spin": "doublet", "shape": "pentagonal bipyramidal", "donors": {"F": 1, "H₂O": 6}, "free_energy_above_it_with_no_outer_waters_kJ_per_mol": {"ωB97M-V": 28.7, "PBE0-D3(BJ)": 34.7, "r²SCAN-D4": 25.8, "LC-ωPBE-D3(BJ)": 37.0}}], "B3LYP-D4_harmonic_wavenumbers_cm⁻¹": "94 96 112 117 131 148 157 160 172 174 183 189 191 203 227 236 248 268 295 348 360 394 408 419 562 587 591 608 619 622 1575 1578 1578 1579 1584 3733 3734 3734 3736 3743 3809 3810 3810 3811 3818", "B3LYP-D4_atoms_Å": "Ti 0.000 0.000 0.000; F 0.868 1.532 0.430; O -1.895 0.670 0.552; O -0.361 0.626 -1.973; O 1.684 -1.038 -0.654; O -1.047 -1.822 -0.526; O 0.249 -0.819 1.917; H -0.499 -0.923 2.529; H 1.844 -1.244 -1.590; H -1.253 0.862 -2.277; H -2.340 0.397 1.372; H -1.915 -2.007 -0.131; H -2.586 0.909 -0.088; H -0.562 -2.665 -0.538; H 0.097 0.218 -2.727; H 2.129 -1.722 -0.125; H 0.857 -1.558 2.085", "its_clusters_with_outer_waters": [{"hydrogen_bonds_given_to_the_outer_waters": 10, "hydrogen_bonds_taken_from_them": 0, "ωB97M-V_charge_on_them_e": 0.81, "B3LYP-D4_bonds_to_the_centre_Å": {"F": [1.84], "H₂O": [2.093, 2.107, 2.11, 2.112, 2.116]}, "ωB97M-V_chemical_potential_less_that_with_no_outer_waters_kJ_per_mol": -50.0}], "the_first_cluster's_B3LYP-D4_atoms_Å": "Ti 0.000 0.000 0.000; F 0.162 1.797 0.360; O -2.056 -0.124 0.443; O -0.446 0.422 -2.001; O 2.060 -0.235 -0.424; O -0.144 -2.062 -0.431; O 0.417 -0.567 1.989; H -0.340 -0.981 2.472; H 2.277 -0.634 -1.309; H -1.262 0.956 -2.217; H -2.234 -0.579 1.304; H -0.750 -2.432 -1.123; H -2.691 -0.498 -0.224; H 0.564 -2.736 -0.247; H -0.290 -0.223 -2.736; H 2.521 -0.777 0.265; H 1.237 -1.116 2.097; O 1.773 -3.866 0.101; H 1.488 -4.751 0.373; H 2.360 -3.988 -0.694; O 2.737 -1.839 1.651; H 2.518 -2.699 1.225; H 3.547 -1.969 2.200; O -1.836 -2.887 -2.354; H -2.626 -2.361 -2.065; H -2.122 -3.811 -2.412; O -4.811 0.499 -3.153; H -5.671 0.898 -2.942; H -4.895 0.177 -4.065; O -0.028 -1.513 -3.831; H -0.246 -1.390 -4.767; H -0.710 -2.122 -3.455; O 4.996 -2.091 3.204; H 5.690 -2.638 2.802; H 4.820 -2.514 4.060; O 2.513 -1.398 -2.817; H 1.630 -1.467 -3.257; H 3.077 -0.904 -3.432; O -2.007 -1.384 2.854; H -2.232 -2.326 2.887; H -2.391 -0.978 3.672; O -2.559 1.959 -2.465; H -3.370 1.494 -2.775; H -2.384 2.642 -3.130; O -3.750 -1.257 -1.340; H -4.472 -1.716 -0.883; H -4.187 -0.650 -1.987; O 3.377 -3.890 -2.059; H 3.157 -4.534 -2.749; H 3.099 -3.013 -2.423; O -3.007 -0.146 5.059; H -3.927 -0.379 5.264; H -2.517 -0.356 5.871"}], "run_times": ["a search by a learned potential (OrbMol-v2, with a cheap continuum), with single points by B3LYP-D4 in C-PCM water in PySCF, 3 runs (3 to 22 atoms): 18 to 247 s each on 8 vCPUs (AMD EPYC).", "relaxation of the likeliest forms by B3LYP-D4 in C-PCM water, in PySCF, 3 runs (20 to 22 atoms): 841 to 1,148 s each on 8 vCPUs (AMD EPYC, Intel Xeon).", "a search by a learned potential (OrbMol-v2, with a cheap continuum), with single points and forces by B3LYP-D4 in C-PCM water in PySCF, 2 runs (20 to 22 atoms): 231 to 305 s each on 8 vCPUs (AMD EPYC).", "relaxation of the likeliest forms by B3LYP-D4 in C-PCM water, in PySCF (3 atoms): 17 s on 4 vCPUs (AMD EPYC).", "vibrations by B3LYP-D4 in C-PCM water, in PySCF (3 atoms): 5 s on 4 vCPUs (AMD EPYC).", "def2-TZVPD single points in PySCF, in four functionals in SMD water, and in ωB97M-V also in C-PCM and a vacuum, 10 runs (1 to 22 atoms): 8 to 637 s each on 4 vCPUs (AMD EPYC, Intel Xeon).", "vibrations by B3LYP-D4 in C-PCM water, in PySCF, 4 runs (17 to 22 atoms): 167 to 582 s each on 16 vCPUs (AMD EPYC).", "a search of outer waters by a learned potential (OrbMol-v2, with a cheap continuum), 8 runs (37 to 58 atoms): 409 to 1,541 s each on 32 vCPUs (AMD EPYC).", "relaxation with outer waters by B3LYP-D4 in C-PCM water, in PySCF, 13 runs (37 to 58 atoms): 219 to 2,531 s each on 16 vCPUs (AMD EPYC, Intel Xeon).", "a search of outer waters by a learned potential (OrbMol-v2, with a cheap continuum), with a closed-shell stand-in for the centre, 5 runs (53 to 58 atoms): 1,305 to 1,801 s each on 32 vCPUs (AMD EPYC, Intel Xeon).", "def2-TZVPD single points in PySCF, in three functionals in SMD water, 3 runs (53 to 55 atoms): 1,430 to 2,302 s each on 16 vCPUs (AMD EPYC, Intel Xeon).", "def2-TZVPD single points in PySCF, in three functionals in SMD water, 2 runs (58 atoms): 938 to 1,071 s each on 32 vCPUs (AMD EPYC, Intel Xeon).", "vibrations with outer waters by B3LYP-D4 in C-PCM water, in PySCF, 12 runs (37 to 55 atoms): 590 to 2,152 s each on 32 vCPUs (AMD EPYC, Intel Xeon).", "single point by B3LYP-D4 in C-PCM water, in PySCF (1 atoms): 10 s on 4 vCPUs (AMD EPYC).", "def2-TZVPD single points in PySCF, in three functionals in SMD water, 3 runs (37 atoms): 510 to 528 s each on 8 vCPUs (AMD EPYC)."]}